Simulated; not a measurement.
{"formula": "YMgCu4", "space_group": "F-43m", "property": "dilute substitutional solute", "of": {"solute": "In"}, "method": {"name": "r²SCAN supercell, relaxed in a fixed cell and corrected for its strain", "program": "dft", "known_error": "In pure non-magnetic metals, plain r²SCAN missed 22 measured heats of solution by 0.13 eV on average and up to 0.5, 32 changes of volume by 0.6 Å³ and up to 3.8, with transition metals' the worst, and 18 bindings with a vacancy by 0.07 eV and up to 0.2, and all three heats at saturation were 0.3 to 0.7 eV too high; no compound was checked."}, "notes": ["One atom of In took the place of one of Mg or Cu or Y in a supercell of 48 atoms that repeats every 10.1 Å, and the atoms were relaxed in the fixed cell. Each of three unlike sites was calculated."], "structure": {"cell": {"a": 7.169}, "sites": [["Y", "4a", 0, 0, 0], ["Mg", "4c", 0.25, 0.25, 0.25], ["Cu", "16e", 0.6236, 0.6236, 0.6236]], "relaxed_in": "r²SCAN", "starting_structure": "a calculated one from the Materials Project"}, "values": {"replaces": "Mg", "heat_of_solution_from_its_element_eV": -0.75, "chemical_potential_of_the_replaced_atom_for_that_heat_from_its_element_eV": -0.33, "heat_of_solution_at_saturation_eV": 0.05, "change_of_volume_Å3_per_solute_atom": 0.7}, "ground_state": {"method": "r²SCAN", "program": "dft", "energy_above_hull_meV_per_atom": 0, "magnetic_order": "none"}, "notes_on_the_results": {"notes": ["Its heat of solution on Mg is −0.75 eV, counted from tetragonal In (space group I4/mmm), so dissolving it gives off heat. That is for the growth of the host that favours the solute most, with a chemical potential, counted from the element at 0 K, of −0.33 eV for Mg, in equilibrium with solid YCu₂ from the Materials Project and solid YCu₅ from the Materials Project. The heat would be −0.22 eV on Cu and 0.11 eV on Y, in the growth that favours each. So those differences needn't be site preferences. The In prefers the site of Mg to that of Cu by 0.63 eV where the host is grown poorest in Mg, the site of Mg to that of Cu by 0.27 eV where it is poorest in Cu, and the site of Mg to that of Cu by 0.54 eV where it is poorest in Y. At saturation the heat on Mg is 0.05 eV, with chemical potentials, counted from the elements at 0 K, of −0.65 eV for In and −0.17 eV for Mg, in equilibrium with solid YCu₄In from the Materials Project. The higher the heat at saturation, the less dissolves.", "With the In on Mg, relaxing moves the nearest atoms: 12 Cu by 0.02 Å outwards; 4 Y by 0.01 Å outwards. The In stays on the site, and as nearest neighbours has 12 Cu at 2.99 Å and 4 Y at 3.12 Å. By the cell's stress and the host's bulk modulus, each atom of In would swell the crystal by 0.7 Å³, or 4% of a mean atom's volume. This state has no moments, and no run started with one on the solute.", "On Cu the In would change the volume by +12.6 Å³, and has 6 Cu at 2.60 to 2.64 Å, 3 Mg at 3.01 Å and 3 Y at 3.09 Å. On Y it would change the volume by −6.0 Å³, and has 12 Cu at 2.96 Å and 4 Mg at 2.99 Å.", "No site between the atoms was calculated. Each cell was relaxed again after the In had been pushed 0.3 Å off its place, so that no symmetry could hold it. That gained no more than 0.02 eV. A lower form may still have been missed. Zero-point motion and the entropy of vibrations are left out."]}, "run_times": {"this_property": ["Choice of a supercell: 3 s on 16 vCPUs (AMD EPYC).", "r²SCAN single point, 3 runs (6 atoms, 12×12×12 k-mesh): 17 to 19 s each on 4 vCPUs (Intel Xeon), summing to 53 s.", "r²SCAN single point, 6 runs (48 atoms): from 29 s (3×3×3 k-mesh, spin-polarised) to 4.1 min (6×6×6 k-mesh) on 16 vCPUs (Intel Xeon), summing to 8.9 min.", "r²SCAN relaxation in a fixed cell, 9 runs (48 atoms, 3×3×3 k-mesh): from 21 s (4 steps) to 2.2 min (5 steps) on 16 vCPUs (Intel Xeon), summing to 9.5 min.", "Together these used 5.0 vCPU-hours.", "Its runs, timed or not, include those on the perfect crystal, but not any shared ones behind its elements' energies and its competing phases."]}}